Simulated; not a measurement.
{"step": "CH3C(CH2)OH* → CH3C(CH)OH* + H*", "face": "Ir(111)", "about": "Part of a network of reactions for the thermal atomic layer deposition of Ir on itself. The slab was cut from the crystal at rev-vdW-DF2's lattice (a = 3.859 Å), and is 11.1 Å thick, with its lowest 67% of atoms held. In rev-vdW-DF2's tests of this slab with Cl, CO and an adatom, a finer k-mesh than the energies' moved an energy of adsorption by up to 0.02 eV (1.0%), a wider cell (where the site was the same) by 0.05 eV (2.3%), and more held layers by 0.06 eV (2.9%), where the percentages are of those energies' mean size.", "method": "Plane-wave PAW DFT in our DFT code. rev-vdW-DF2 made the structures and vibrations, from starts that learned potentials proposed, and r²SCAN+rVV10, optB88-vdW and RPBE are single points on those structures. optB88-vdW is close kin to rev-vdW-DF2, so their agreement shows little, and RPBE has no dispersion, so it binds large fragments too weakly. A star marks what is adsorbed. Each fragment is alone in its cell on a clean face, where a film that grows is crowded and rough. Energies are electronic, with no zero-point energy unless they say so. The slab is Ir96, with its lowest 64 atoms held, in a cell of 1.03 nm² by 27.5 Å, with a dipole correction. Its k-mesh is 2×2 shifted for structures and 3×3 shifted for energies, which are extrapolated from a Gaussian smearing of 0.2 eV. Each energy had a search for lower electronic states. rev-vdW-DF2's also tested for a magnet, and the other methods have spin only where it found one. Wavenumbers are with the slab held still, so by the reduced mass the stretch of a bond to one of its atoms is too low, by up to about half where that atom is much the lighter. Reactants and products are each at their lowest found, and apart, from runs that aren't among those timed here. Free molecules and solids were relaxed in rev-vdW-DF2 too, in cells and meshes of their own, and each method has one cutoff for them and the slab. Atoms count as bonded within 1.22 times the sum of their covalent radii plus 0.1 Å, and hollows of different stacking aren't told apart.", "search": "The learned potential PET-MAD began 18 scans and 40 guesses with the bonds half made, and refined the lowest, which it also tried at 24 other places. DFT tried 3 of the lowest paths, and a lower one may exist. Moves between sites and conformers are taken to be faster than the step. One calculator jumped between all these structures, which is the likely cause of any warning on its trajectory's energy.", "known_errors": ["Against 15 barriers of small molecules on Ru, Rh, Ir and NiAl, derived from measurements (three are those of functionals that match molecular beams, one of them RPBE), the mean absolute error was 0.41 eV (46% of the mean size) in rev-vdW-DF2, 0.50 (55%) in r²SCAN+rVV10, 0.35 (39%) in optB88-vdW and 0.16 (18%) in RPBE. On average rev-vdW-DF2 put the 7 from the gas 0.56 eV (77%) too low, the 5 splittings on the surface 0.29 eV (31%) too low and the 3 recombinations 0.28 eV (22%) too high. In rev-vdW-DF2, 29 differences between them of over 0.2 eV (0.87 on average) were 58% off, and 86% had the right sign. So rev-vdW-DF2 missed our pass mark (0.2 eV and 25%, with differences under 50% off and 85% right in sign). RPBE met it. Trends between faces are barely tested. No measured case had a halogen, a precursor or a large ligand, or was on Mo or a silicide.", "A random 162 steps were searched again on PET-MAD alone, about three times as hard and from another seed. In rev-vdW-DF2 its top was over 0.1 eV lower (about 14% of a typical barrier) in 24, and that much higher in 11. Only 10 of the lower ones were converged saddles that lead to the products, and those were at most 0.5 eV lower.", "As a test of the program alone, VASP made r²SCAN+rVV10 single points on the same structures for 1099 steps of smaller fragments without spin. Its barriers differed from our DFT code's by a mean 0.004 eV (0.6% of their mean size), and by at most 0.03."], "outcome": "The top is a saddle that was converged on DFT's forces, with a negative curvature along its mode. DFT relaxations from its two sides gave the structures before and after it. Those could stop at 0.05 eV/Å, so either may be a shelf and no true minimum.", "top_above_the_reactants_eV": {"rev-vdW-DF2": 0.55, "r²SCAN+rVV10": 0.51, "optB88-vdW": 0.64, "RPBE": 0.59, "range": "0.13 eV, 23% of their mean size (0.13 eV without RPBE)"}, "top_above_the_free_molecule_eV": {"rev-vdW-DF2": -1.03, "r²SCAN+rVV10": -1.38, "optB88-vdW": -0.89, "RPBE": 0.29, "range": "1.67 eV, 186% of their mean size (0.49 eV without RPBE)", "signs": "differ, but only by RPBE's"}, "reaction_energy_eV": {"rev-vdW-DF2": -0.05, "r²SCAN+rVV10": -0.18, "optB88-vdW": 0.04, "RPBE": -0.02, "range": "0.22 eV, of values near zero (0.22 eV without RPBE)", "signs": "differ"}, "rates": {"about": "By transition-state theory, at kT/h over the highest in free energy of the top and the two sides, with no tunnelling, diffusion or count of equivalent paths. Where two fragments meet, a constant is per site, and is to be multiplied by both coverages. The adsorbate's atoms vibrate harmonically on a rigid slab, with imaginary modes and those under 50 cm⁻¹ raised to that, which understates the entropy of what is loosely bound.", "°C": [200, 300, 400], "forward": {"rev-vdW-DF2_zero_point_change_to_the_top_eV": -0.15, "rev-vdW-DF2_prefactor_over_the_top_at_300_°C_per_s": "1.3e+13", "log10_rate_constant_per_s": {"rev-vdW-DF2": [8.8, 9.6, 10.2], "r²SCAN+rVV10": [9.2, 10.0, 10.5], "optB88-vdW": [7.8, 8.8, 9.5], "RPBE": [8.3, 9.2, 9.9], "range": [1.4, 1.2, 1.0], "range_without_RPBE": [1.4, 1.2, 1.0]}}, "backward": {"rev-vdW-DF2_zero_point_change_to_the_top_eV": -0.02, "rev-vdW-DF2_prefactor_over_the_top_at_300_°C_per_s": "6.2e+12", "log10_rate_constant_per_s": {"rev-vdW-DF2": [6.6, 7.7, 8.5], "r²SCAN+rVV10": [5.7, 6.9, 7.8], "optB88-vdW": [6.6, 7.7, 8.4], "RPBE": [6.5, 7.6, 8.4], "range": [0.9, 0.8, 0.7], "range_without_RPBE": [0.9, 0.8, 0.7]}}, "from_the_gas": {"about": "Of an ideal gas that is trapped at every collision, and then either leaves or takes this step, on 15 sites a nm².", "collisions_per_site_and_s_at_10_Pa": [11000.0, 9600.0, 8900.0], "log10_chance_per_collision": {"rev-vdW-DF2": [0.0, 0.0, 0.0], "r²SCAN+rVV10": [0.0, 0.0, 0.0], "optB88-vdW": [0.0, 0.0, 0.0], "RPBE": [-7.6, -7.2, -6.8], "range": [7.6, 7.2, 6.8], "range_without_RPBE": [0.0, 0.0, 0.0]}}}, "in_rev-vdW-DF2": {"apart": {"CH3C(CH2)OH*": "C to 1 Ir (×2); O to 1 Ir", "CH3C(CH)OH*": "C to 2 Ir; C to 1 Ir; O to 1 Ir", "H*": "H to 1 Ir"}, "along_the_path": {"before": {"eV_against_the_top_on_the_structures_mesh": -0.51, "parting_C1–H2_Å": 1.1, "bonded": "C to 1 Ir (×2); O to 1 Ir"}, "top": {"eV_against_the_top_on_the_structures_mesh": 0.0, "parting_C1–H2_Å": 1.5, "bonded": "C to 2 Ir; H to 1 Ir; C to 1 Ir"}, "after": {"eV_against_the_top_on_the_structures_mesh": -0.42, "parting_C1–H2_Å": 2.46, "bonded": "C to 2 Ir; H to 1 Ir; C to 1 Ir"}}, "at_the_top": {"bonds_to_the_slab_Å": {"C1–Ir(s)": [2.06, 2.25], "H2–Ir(s)": [1.67], "C4–Ir(s)": [2.1]}, "own_bonds_Å": {"C1–C4": 1.5, "C4–C5": 1.51, "C4–O9": 1.47}, "bader_charge_e": -0.17, "bader_charges_e": {"C1": -0.2, "C4": 0.31, "C5": 0.02, "O9": -0.98}, "work_function_eV": {"clean": 5.75, "with_it": 4.85}, "d_band_centre_of_the_bonded_atoms_when_clean_eV": -2.13, "largest_move_of_a_slab_atom_Å": 0.17, "wavenumbers_cm-1": "772i 79 157 186 252 272 286 397 467 501 529 588 624 759 901 939 1015 1043 1064 1124 1281 1348 1418 1428 1924 2914 2928 2988 3014 3555", "structure_Å": "C1 0.00 0.00 1.72; H2 -1.47 -0.28 1.83; H3 0.17 -0.71 2.55; C4 0.12 1.47 2.01; C5 -0.74 2.05 3.11; H6 -1.80 1.84 2.91; H7 -0.63 3.15 3.16; H8 -0.46 1.61 4.08; O9 1.54 1.74 2.30; H10 1.59 2.67 2.61; Ir(s) -1.59 -0.33 0.17; Ir(s) 1.14 -0.39 0.05; Ir(s) -0.26 2.09 0.04"}}, "notes": ["No barrier was sought between the gas and its adsorbed state."], "run_times": ["a search for a fragment's poses with the learned potential PET-MAD (106 atoms): 272 s on 16 vCPUs (AMD EPYC).", "a search for a step's saddles with the learned potential PET-MAD (106 atoms): 1,052 s on 16 vCPUs (AMD EPYC).", "rev-vdW-DF2 search for a saddle and its ends in our DFT code, with the learned potential PET-MAD choosing the steps (106 atoms): 1,061 s on 16 vCPUs (AMD EPYC).", "rev-vdW-DF2 relaxation of a slab in our DFT code (96 atoms): 58 s on 16 vCPUs (AMD EPYC).", "rev-vdW-DF2 single point on a slab in our DFT code, with a search for lower electronic states, 3 runs (96 to 106 atoms): 30 to 476 s each on 16 vCPUs (AMD EPYC).", "r²SCAN+rVV10 single point on a slab in our DFT code, with a search for lower electronic states, 2 runs (96 to 106 atoms): 206 to 249 s each on 16 vCPUs (AMD EPYC).", "optB88-vdW single point on a slab in our DFT code, with a search for lower electronic states, 2 runs (96 to 106 atoms): 52 to 80 s each on 16 vCPUs (AMD EPYC).", "RPBE single point on a slab in our DFT code, with a search for lower electronic states, 2 runs (96 to 106 atoms): 39 to 55 s each on 16 vCPUs (AMD EPYC).", "rev-vdW-DF2 force constants of an adsorbate by finite differences in our DFT code, 2 runs (106 atoms): 697 to 786 s each on 16 vCPUs (AMD EPYC)."]}